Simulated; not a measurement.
{"formula": "BiCm3Sn4O14", "space_group": "R-3m", "property": "band gap", "method": {"name": "HSE06, without phonons or spin–orbit coupling, but for the values that name the coupling", "program": "dft", "known_error": "We have no test on such magnets, and in our tests on four magnetic dioxides of actinides HSE06 missed the measured gap by 0.3 eV on average."}, "notes": ["The least direct gap is taken within one spin.", "That is with the moments along c, and is only an estimate, since a magnet's band edges may be other states in the two methods.", "Coordinates of k are in the reciprocal axes of the conventional cell.", "The remaining notes are on the crystal's structure and ground state.", "Nearly all the compounds of Cm from which the hull is built are copies of like elements' compounds, so a missing competing phase is likelier than usual.", "r²SCAN can choose the wrong magnetic order, or give one to a crystal that really has none."], "caution": "The crystal's structure or ground state is in some doubt; see the notes after the results.", "values": {"band_gap_eV": 3.84, "gap_type": "indirect", "valence_top_at": "zone-boundary point k = (0, 0.5, 1)", "conduction_bottom_at": "Γ", "least_direct_gap_eV": 4.13, "least_direct_gap_at": "Γ", "band_gap_with_spin_orbit_eV": 3.38}, "structure": {"cell": {"a": 7.501, "c": 18.291}, "sites": [["Bi", "3a", 0, 0, 0], ["Cm", "9d", 0.5, 0, 0.5], ["Sn", "3b", 0, 0, 0.5], ["Sn", "9e", 0.5, 0, 0], ["O", "6c", 0, 0, 0.1255], ["O", "18h", 0.1374, 0.8626, 0.6948], ["O", "18h", 0.1386, 0.8614, 0.4444]], "relaxed_in": "r²SCAN", "starting_structure": "a guess, made by putting other elements into another crystal's structure, with its cell estimated from like compounds, by learned potentials and a fit to DFT's volumes"}, "ground_state": {"method": "r²SCAN", "program": "dft", "energy_above_hull_meV_per_atom": 3, "band_gap_eV": 2.64, "band_gap_with_spin_orbit_eV": 2.18, "magnetic_order": "ferrimagnetic", "kind_of_order_is_decided_in_this_method": false}, "notes_on_the_results": {"notes": ["Both edges belong to the majority spin.", "The gap with spin–orbit coupling is HSE06's, less the 0.46 eV that the coupling takes from the gap in r²SCAN on this structure.", "The remaining notes are on the crystal's structure and ground state.", "The magnetic order is undecided, since the lowest states are too close to rank with confidence.", "The gap depends on the order: in r²SCAN and on the same k-points, another state, with opposed spins and no net moment, has a gap that is 0.16 eV wider."]}, "run_times": {"this_property": ["HSE06 single point with band energies (22 atoms, 3×3×3 k-mesh, bands at 6 k-points, spin-polarised): 5.3 min on 16 vCPUs (Intel Xeon)."]}}